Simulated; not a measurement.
{"formula": "Ga2SbAs", "space_group": "P-4m2", "property": "point defect", "of": {"defect": "O on Sb's site"}, "method": {"name": "r²SCAN+rVV10 supercell at one k-point, searched from several starting structures in PBEsol, corrected for its size, and set against HSE06's band edges", "program": "VASP 6.6.1, with our DFT code for the band edges and the permittivity, and pydefect 0.10.1 for the correction", "known_error": "Twenty donors' levels were 0.15 eV from measured ones on average, but the seven deeper than 0.1 eV were 0.4 off and the worst 1.4; formation energies were 0.5 eV off for Schottky and Frenkel pairs, nearly all in halides, and a like calculation of neutral oxygen vacancies was 0.8 eV off."}, "notes": ["Charges from +1 to −3 were calculated, in a supercell of 48 atoms whose images lie 11.0 Å apart. There, at one mean-value k-point, away from Γ, VASP relaxed 18 defect structures with PBEsol, and then, with r²SCAN+rVV10, the best at each charge that the defect held. A relaxation stops, often at its first step in the second functional, once it is predicted to gain under 4 meV more in the first or 8 meV in the second, and that gain is counted. One that runs out of steps may have up to 50 meV left. The size correction (after Kumagai and Oba) uses a static permittivity of 15.9. Across a direct gap of only 0.32 eV that permittivity may be too large, and so the correction too small.", "O₂ is taken as no richer than at 1000 K and 1 bar, and all else is at 0 K.", "The remaining notes are on the crystal's structure and ground state.", "The ground state's two gaps alone don't show whether spin–orbit coupling has inverted the bands.", "With spin–orbit coupling a gap in r²SCAN+rVV10 is usually too narrow, unless the bands are inverted, so it needn't be nearer the real one than the gap without."], "caution": "Some of these results are doubtful; see the notes after them.", "structure": {"cell": {"a": 4.157, "c": 5.88}, "sites": [["Ga", "2g", 0, 0.5, 0.2672], ["Sb", "1a", 0, 0, 0], ["As", "1c", 0.5, 0.5, 0.5]], "relaxed_in": "r²SCAN+rVV10", "starting_structure": "an ordered model of a disordered alloy, made by putting other elements into a structure from the Materials Project or the Crystallography Open Database and relaxing it with the learned potential PET-OMat"}, "values": {"host_band_gap_eV": 0.66, "stable_charges": [1, -1], "further_charges_may_be_stable": true, "transition_levels": [{"charges": "+1/-1", "above_valence_band_eV": 0.05, "below_conduction_band_eV": 0.61}], "formation_energy_with_fermi_level_at_valence_band_top_eV": {"+1": 2.22, "-1": 2.32, "-2": 3.79}, "formation_energy_with_fermi_level_in_mid_gap_eV": 1.99, "growth_for_these_energies": {"favours_the_defect": "most", "chemical_potentials_from_elements_at_0_K_eV": {"O": -3.59, "Sb": -0.41}, "in_equilibrium_with": ["the phases into which the crystal would decompose, in its place", "solid GaAs from the Materials Project", "solid GaO from our own calculations"]}}, "ground_state": {"method": "r²SCAN+rVV10", "program": "our DFT code", "energy_above_hull_meV_per_atom": 35, "magnetic_order": "none"}, "notes_on_the_results": {"notes": ["Aligned by the mean electrostatic potential, HSE06's valence-band top lies 0.14 eV below r²SCAN+rVV10's, and its conduction-band bottom 0.24 eV above r²SCAN+rVV10's, whose gap is 0.28 eV with the supercell's settings. These values leave out spin–orbit coupling, which narrows the ground state's gap by 0.18 eV. Unless it is said below, a deep level stays put while those edges move, so its depth changes by that edge's shift.", "The level (+1/−1) takes more than one electron at once, but there the charge 0 lies 0.03 eV higher by a hydrogen-like estimate, so near that a negative U isn't shown.", "At a charge of +1, it has 4 Ga at 2.16 to 2.20 Å, where Sb had 4 Ga at 2.61 Å. At a charge of −1, it has 3 Ga at 1.93 to 2.20 Å, where Sb had 4 Ga at 2.61 Å (of which 1 Ga is now 3.10 Å away), and lies 0.8 Å off the site, and one Ga atom has moved 1.1 Å towards the defect's site.", "These energies put the crystal 35 meV per atom above its competing phases of other formulas, so it is taken as level with them, which narrows the chemical potentials' range or fixes them.", "With the Fermi level at the valence-band top, the formation energy is 5.41 eV at a charge of −3. By these runs that charge is never stable, and in a larger cell the defect may not keep it.", "At a charge of −2, where it isn't stable, the last carriers may be the band's own, which only so small a cell holds near the defect. The level (+1/−1) lies so near the valence-band top that the charge +1 may not be stable. Only the nearest neighbours are listed, so longer bonds may be left out.", "The remaining notes are on the crystal's structure and ground state.", "In r²SCAN+rVV10, a gap as narrow as this crystal's is often half the real one, or less."]}, "run_times": {"this_property": ["Our DFT code, r²SCAN single point, 2 runs (4 atoms): 5 s (96 k-points) and 7 s (392 k-points) on 4 vCPUs (AMD EPYC).", "Our DFT code, r²SCAN single point with band energies, 4 runs (4 atoms): from 7 s (216 k-points, bands at 13 k-points) to 9 s (216 k-points, bands at 138 k-points) on 4 vCPUs (AMD EPYC), summing to 30 s.", "Our DFT code, HSE06 single point with band energies (4 atoms, 245 k-points, bands at 3 k-points): 44 s on 16 vCPUs (AMD EPYC).", "Our DFT code, r²SCAN DFPT Γ-point phonons, permittivity and Born charges with their ground state (4 atoms, 392 k-points, 4,400-point k-mesh for the density and further k-points of its own for the field's response): 47 s on 16 vCPUs (AMD EPYC).", "pydefect, finite-size charge corrections, 19 runs: 2 to 4 s each on 4 vCPUs (AMD EPYC), summing to 46 s.", "Its runs, timed or not, include those on the perfect crystal, and any on an element, but not those behind its hull of competing phases."]}}